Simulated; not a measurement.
{"series": "The Ca–Hg system: Hall coefficients", "what_changes": "the structure, and the share of Hg where the formulas differ", "about": "These values are gathered from the members' own records, and the series may have further members that aren't given here. A pair of members is compared in the methods that have both. The methods disagree on it if two put it in opposite orders, each by more than any stated margin, and it's otherwise too close to tell if one is within that margin. Signs are counted likewise. A percentage is null where the mean size is within the margin. Agreement between methods doesn't show that they're right.", "quantities": [{"quantity": "the mean weak-field Hall coefficient at 295 K, for equal mean free paths, in 1e-10 m³/C", "methods_and_checks": ["Plane-wave PAW DFT, on perfect crystals at zero pressure, some of which may really be disordered, or stable only at another pressure or temperature. The main method is r²SCAN. Every method takes the main one's 0 K lattice. The transport is semiclassical, and the scattering isn't calculated: all states are assumed to have equal paths. The mean is a third of the Hall tensor's trace, and is negative for electrons. Our Hall coefficients missed their lab check, which was fixed beforehand for equal paths. In 15 nonmagnetic compounds at room temperature, two of them silicides and none an aluminide, the main method's differed from the measured ones by a median 59%, with one sign wrong, and 5 of 14 elements' signs were wrong too. For equal times the compounds' differed by 57%, with no sign wrong. With the phonons' own scattering they differed by 39%, with no sign wrong, in the 14 that gave a value. Most of the measurements are of films or were read off figures, and three doubtful ones were left out. Other studies of three of our worst misses, which we looked for only afterwards, differ from those used by up to tenfold and lie nearer to ours, so these figures may overstate our errors up to twofold."], "members": [{"member": "Ca2Hg (Pnma)", "note": "In HSE06 the program warned of a possible lower state, with a gap or unpaired spins, though true metals can get that warning too. None was searched for. In r²SCAN its ρλ differs 2.3-fold between directions, so a polycrystal's Hall coefficient can lie far from this mean.", "r²SCAN": -8.42, "PBEsol": -8.14, "LAK": -7.22, "HSE06": -7.11, "r²SCAN with spin–orbit coupling": -14.2}, {"member": "Ca5Hg3 (I4/mcm)", "note": "In HSE06 the program warned of a possible lower state, with a gap or unpaired spins, though true metals can get that warning too. None was searched for. In r²SCAN its bands' parts of the mean Hall coefficient for equal paths nearly cancel, so unequal scattering could change even its sign.", "r²SCAN": -1.97, "PBEsol": -1.49, "LAK": -1.37, "HSE06": -3.12, "r²SCAN with spin–orbit coupling": -3.82}, {"member": "Ca3Hg2 (P4/mbm)", "note": "In HSE06 the program warned of a possible lower state, with a gap or unpaired spins, though true metals can get that warning too. None was searched for. In r²SCAN its bands' parts of the mean Hall coefficient for equal paths nearly cancel, so unequal scattering could change even its sign.", "r²SCAN": 0.401, "PBEsol": 0.091, "LAK": 0.42, "HSE06": 0.675, "r²SCAN with spin–orbit coupling": 1.57}, {"member": "CaHg (Pm-3m)", "note": "The mean Hall coefficient's sign depends on the scattering: r²SCAN's for equal paths is the opposite of that for equal times, and so may be wrong. In r²SCAN its bands' parts of the mean Hall coefficient for equal paths nearly cancel, so unequal scattering could change even its sign.", "r²SCAN": 0.37, "PBEsol": 0.446, "LAK": 0.368, "HSE06": 0.323, "r²SCAN with spin–orbit coupling": 0.109}, {"member": "CaHg2 (P6/mmm)", "r²SCAN": 3.08, "PBEsol": 2.5, "LAK": 3.45, "HSE06": 2.96, "r²SCAN with spin–orbit coupling": 3.49}, {"member": "CaHg3 (P6_3/mmc)", "note": "In HSE06 the program warned of a possible lower state, with a gap or unpaired spins, though true metals can get that warning too. None was searched for. For a field along at least one axis, the Hall coefficient's sign depends on the scattering.", "r²SCAN": -1.6, "PBEsol": -1.59, "LAK": -1.65, "HSE06": -1.49, "r²SCAN with spin–orbit coupling": -2.17}], "agreement": {"margin": 0.05, "all methods": {"on_each_member's_sign": {"agree": 6, "disagree": 0}, "on_each_pair's_order": {"agree": 13, "disagree": 2}}, "PBEsol against r²SCAN": {"on_each_member's_sign": {"agree": 6, "disagree": 0}, "on_each_pair's_order": {"agree": 13, "disagree": 1, "too_close_to_tell": 1}, "mean_difference": -0.00733, "mean_absolute_difference_as_percent_of_the_mean_size": 11.0, "mean_absolute_difference_in_changes_between_members_as_percent_of_their_mean_size": 10.7}, "LAK against r²SCAN": {"on_each_member's_sign": {"agree": 6, "disagree": 0}, "on_each_pair's_order": {"agree": 13, "disagree": 1, "too_close_to_tell": 1}, "mean_difference": 0.356, "mean_absolute_difference_as_percent_of_the_mean_size": 14.1, "mean_absolute_difference_in_changes_between_members_as_percent_of_their_mean_size": 12.6}, "HSE06 against r²SCAN": {"on_each_member's_sign": {"agree": 6, "disagree": 0}, "on_each_pair's_order": {"agree": 14, "disagree": 0, "too_close_to_tell": 1}, "mean_difference": 0.0628, "mean_absolute_difference_as_percent_of_the_mean_size": 19.0, "mean_absolute_difference_in_changes_between_members_as_percent_of_their_mean_size": 20.5}, "r²SCAN with spin–orbit coupling against r²SCAN": {"on_each_member's_sign": {"agree": 6, "disagree": 0}, "on_each_pair's_order": {"agree": 14, "disagree": 0, "too_close_to_tell": 1}, "mean_difference": -1.15, "mean_absolute_difference_as_percent_of_the_mean_size": 63.4, "mean_absolute_difference_in_changes_between_members_as_percent_of_their_mean_size": 62.8}}}, {"quantity": "the mean weak-field Hall coefficient at 295 K, for equal relaxation times, in 1e-10 m³/C", "methods_and_checks": ["Plane-wave PAW DFT, on perfect crystals at zero pressure, some of which may really be disordered, or stable only at another pressure or temperature. The main method is r²SCAN. Every method takes the main one's 0 K lattice. The transport is semiclassical, and the scattering isn't calculated: all states are assumed to have equal times. The mean is a third of the Hall tensor's trace, and is negative for electrons. Our Hall coefficients missed their lab check, which was fixed beforehand for equal paths. In 15 nonmagnetic compounds at room temperature, two of them silicides and none an aluminide, the main method's differed from the measured ones by a median 59%, with one sign wrong, and 5 of 14 elements' signs were wrong too. For equal times the compounds' differed by 57%, with no sign wrong. With the phonons' own scattering they differed by 39%, with no sign wrong, in the 14 that gave a value. Most of the measurements are of films or were read off figures, and three doubtful ones were left out. Other studies of three of our worst misses, which we looked for only afterwards, differ from those used by up to tenfold and lie nearer to ours, so these figures may overstate our errors up to twofold."], "members": [{"member": "Ca2Hg (Pnma)", "note": "In HSE06 the program warned of a possible lower state, with a gap or unpaired spins, though true metals can get that warning too. None was searched for. In r²SCAN its ρλ differs 2.3-fold between directions, so a polycrystal's Hall coefficient can lie far from this mean.", "r²SCAN": -8.83, "PBEsol": -8.31, "LAK": -7.87, "HSE06": -7.92, "r²SCAN with spin–orbit coupling": -13.0}, {"member": "Ca5Hg3 (I4/mcm)", "note": "In HSE06 the program warned of a possible lower state, with a gap or unpaired spins, though true metals can get that warning too. None was searched for. In r²SCAN its bands' parts of the mean Hall coefficient for equal paths nearly cancel, so unequal scattering could change even its sign.", "r²SCAN": -1.6, "PBEsol": -0.761, "LAK": -0.93, "HSE06": -2.43, "r²SCAN with spin–orbit coupling": -6.0}, {"member": "Ca3Hg2 (P4/mbm)", "note": "In HSE06 the program warned of a possible lower state, with a gap or unpaired spins, though true metals can get that warning too. None was searched for. In r²SCAN its bands' parts of the mean Hall coefficient for equal paths nearly cancel, so unequal scattering could change even its sign.", "r²SCAN": 1.78, "PBEsol": 1.57, "LAK": 1.57, "HSE06": 1.68, "r²SCAN with spin–orbit coupling": 3.83}, {"member": "CaHg (Pm-3m)", "note": "The mean Hall coefficient's sign depends on the scattering: r²SCAN's for equal paths is the opposite of that for equal times, and so may be wrong. In r²SCAN its bands' parts of the mean Hall coefficient for equal paths nearly cancel, so unequal scattering could change even its sign.", "r²SCAN": -0.149, "PBEsol": -0.001, "LAK": -0.142, "HSE06": -0.159, "r²SCAN with spin–orbit coupling": 0.031}, {"member": "CaHg2 (P6/mmm)", "r²SCAN": 5.74, "PBEsol": 5.54, "LAK": 5.87, "HSE06": 4.76, "r²SCAN with spin–orbit coupling": 5.53}, {"member": "CaHg3 (P6_3/mmc)", "note": "In HSE06 the program warned of a possible lower state, with a gap or unpaired spins, though true metals can get that warning too. None was searched for. For a field along at least one axis, the Hall coefficient's sign depends on the scattering.", "r²SCAN": -0.994, "PBEsol": -0.996, "LAK": -1.04, "HSE06": -0.916, "r²SCAN with spin–orbit coupling": -1.6}], "agreement": {"margin": 0.05, "all methods": {"on_each_member's_sign": {"agree": 5, "disagree": 0, "too_close_to_tell": 1}, "on_each_pair's_order": {"agree": 14, "disagree": 1}}, "PBEsol against r²SCAN": {"on_each_member's_sign": {"agree": 5, "disagree": 0, "too_close_to_tell": 1}, "on_each_pair's_order": {"agree": 14, "disagree": 1}, "mean_difference": 0.182, "mean_absolute_difference_as_percent_of_the_mean_size": 10.1, "mean_absolute_difference_in_changes_between_members_as_percent_of_their_mean_size": 9.0}, "LAK against r²SCAN": {"on_each_member's_sign": {"agree": 6, "disagree": 0}, "on_each_pair's_order": {"agree": 14, "disagree": 1}, "mean_difference": 0.252, "mean_absolute_difference_as_percent_of_the_mean_size": 10.6, "mean_absolute_difference_in_changes_between_members_as_percent_of_their_mean_size": 9.7}, "HSE06 against r²SCAN": {"on_each_member's_sign": {"agree": 6, "disagree": 0}, "on_each_pair's_order": {"agree": 15, "disagree": 0}, "mean_difference": -0.155, "mean_absolute_difference_as_percent_of_the_mean_size": 15.2, "mean_absolute_difference_in_changes_between_members_as_percent_of_their_mean_size": 14.6}, "r²SCAN with spin–orbit coupling against r²SCAN": {"on_each_member's_sign": {"agree": 5, "disagree": 0, "too_close_to_tell": 1}, "on_each_pair's_order": {"agree": 15, "disagree": 0}, "mean_difference": -1.19, "mean_absolute_difference_as_percent_of_the_mean_size": 60.8, "mean_absolute_difference_in_changes_between_members_as_percent_of_their_mean_size": 54.5}}}, {"quantity": "the transverse magnetoresistance at 295 K, in 10 T and for a path of 10 nm, in %", "methods_and_checks": ["Plane-wave PAW DFT, on perfect crystals at zero pressure, some of which may really be disordered, or stable only at another pressure or temperature. The main method is r²SCAN. Every method takes the main one's 0 K lattice. The transport is semiclassical, and the scattering isn't calculated: all states are assumed to have equal paths. It's a mean over three axes at right angles, and has no lab check."], "members": [{"member": "Ca2Hg (Pnma)", "note": "In HSE06 the program warned of a possible lower state, with a gap or unpaired spins, though true metals can get that warning too. None was searched for.", "r²SCAN": 3.0, "PBEsol": 3.3, "LAK": 3.5, "HSE06": 3.3, "r²SCAN with spin–orbit coupling": 2.9}, {"member": "Ca5Hg3 (I4/mcm)", "note": "In HSE06 the program warned of a possible lower state, with a gap or unpaired spins, though true metals can get that warning too. None was searched for.", "r²SCAN": 7.8, "PBEsol": 8.3, "LAK": 8.1, "HSE06": 7.9, "r²SCAN with spin–orbit coupling": 4.5}, {"member": "Ca3Hg2 (P4/mbm)", "note": "In HSE06 the program warned of a possible lower state, with a gap or unpaired spins, though true metals can get that warning too. None was searched for.", "r²SCAN": 4.8, "PBEsol": 4.3, "LAK": 4.7, "HSE06": 4.9, "r²SCAN with spin–orbit coupling": 4.8}, {"member": "CaHg (Pm-3m)", "r²SCAN": 1.5, "PBEsol": 1.5, "LAK": 1.5, "HSE06": 1.6, "r²SCAN with spin–orbit coupling": 0.92}, {"member": "CaHg2 (P6/mmm)", "r²SCAN": 1.7, "PBEsol": 1.8, "LAK": 1.7, "HSE06": 1.8, "r²SCAN with spin–orbit coupling": 1.3}, {"member": "CaHg3 (P6_3/mmc)", "note": "In HSE06 the program warned of a possible lower state, with a gap or unpaired spins, though true metals can get that warning too. None was searched for.", "r²SCAN": 4.6, "PBEsol": 4.7, "LAK": 4.9, "HSE06": 4.7, "r²SCAN with spin–orbit coupling": 3.4}], "agreement": {"margin": 0.01, "all methods": {"on_each_member's_sign": {"agree": 6, "disagree": 0}, "on_each_pair's_order": {"agree": 13, "disagree": 2}}, "PBEsol against r²SCAN": {"on_each_member's_sign": {"agree": 6, "disagree": 0}, "on_each_pair's_order": {"agree": 14, "disagree": 1}, "mean_difference": 0.0833, "mean_absolute_difference_as_percent_of_the_mean_size": 6.4, "mean_absolute_difference_in_changes_between_members_as_percent_of_their_mean_size": 13.9}, "LAK against r²SCAN": {"on_each_member's_sign": {"agree": 6, "disagree": 0}, "on_each_pair's_order": {"agree": 14, "disagree": 1}, "mean_difference": 0.167, "mean_absolute_difference_as_percent_of_the_mean_size": 5.1, "mean_absolute_difference_in_changes_between_members_as_percent_of_their_mean_size": 9.9}, "HSE06 against r²SCAN": {"on_each_member's_sign": {"agree": 6, "disagree": 0}, "on_each_pair's_order": {"agree": 15, "disagree": 0}, "mean_difference": 0.133, "mean_absolute_difference_as_percent_of_the_mean_size": 3.4, "mean_absolute_difference_in_changes_between_members_as_percent_of_their_mean_size": 2.4}, "r²SCAN with spin–orbit coupling against r²SCAN": {"on_each_member's_sign": {"agree": 6, "disagree": 0}, "on_each_pair's_order": {"agree": 14, "disagree": 1}, "mean_difference": -0.93, "mean_absolute_difference_as_percent_of_the_mean_size": 23.8, "mean_absolute_difference_in_changes_between_members_as_percent_of_their_mean_size": 47.1}}}, {"quantity": "the mean weak-field Hall coefficient at 295 K, for the phonons' own scattering, in 1e-10 m³/C", "methods_and_checks": ["Plane-wave PAW DFT, on perfect crystals at zero pressure, some of which may really be disordered, or stable only at another pressure or temperature. The main method is r²SCAN. The linearised Boltzmann equation was solved at 295 K, at each functional's own 0 K lattice and without spin–orbit coupling, with harmonic phonons and their couplings from density-functional perturbation theory. It leaves out thermal expansion, anharmonicity, defects and all other scattering. The mean is a third of the Hall tensor's trace, and is negative for electrons. Our Hall coefficients missed their lab check, which was fixed beforehand for equal paths. In 15 nonmagnetic compounds at room temperature, two of them silicides and none an aluminide, the main method's differed from the measured ones by a median 59%, with one sign wrong, and 5 of 14 elements' signs were wrong too. For equal times the compounds' differed by 57%, with no sign wrong. With the phonons' own scattering they differed by 39%, with no sign wrong, in the 14 that gave a value. Most of the measurements are of films or were read off figures, and three doubtful ones were left out. Other studies of three of our worst misses, which we looked for only afterwards, differ from those used by up to tenfold and lie nearer to ours, so these figures may overstate our errors up to twofold."], "members": [{"member": "CaHg (Pm-3m)", "note": "In r²SCAN the program puts the Hall tensor's numerical error at over 5%.", "r²SCAN": 0.069, "PBEsol": 0.243, "RPBE": 0.207}, {"member": "CaHg2 (P6/mmm)", "r²SCAN": 2.4, "PBEsol": 2.79, "RPBE": 1.06}], "agreement": {"margin": 0.05, "all methods": {"on_each_member's_sign": {"agree": 2, "disagree": 0}, "on_each_pair's_order": {"agree": 1, "disagree": 0}}, "PBEsol against r²SCAN": {"on_each_member's_sign": {"agree": 2, "disagree": 0}, "on_each_pair's_order": {"agree": 1, "disagree": 0}, "mean_difference": 0.282, "mean_absolute_difference_as_percent_of_the_mean_size": 22.8, "mean_absolute_difference_in_changes_between_members_as_percent_of_their_mean_size": 9.3}, "RPBE against r²SCAN": {"on_each_member's_sign": {"agree": 2, "disagree": 0}, "on_each_pair's_order": {"agree": 1, "disagree": 0}, "mean_difference": -0.601, "mean_absolute_difference_as_percent_of_the_mean_size": 59.9, "mean_absolute_difference_in_changes_between_members_as_percent_of_their_mean_size": 63.4}}}]}